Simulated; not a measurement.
{"formula": "Hf2WRu5B2", "space_group": "P4/mbm", "property": "orbital make-up of the electronic states", "method": {"name": "r²SCAN, with Löwdin's projections of the states", "program": "our DFT code", "known_error": "In our tests on 61 crystals, our DFT code and VASP agreed within 0.05 eV on a centre and 1 point on a share nine times in ten, but another choice of orbitals often changes a share by 10 to 60% of itself, and typically moves a centre by 0.1 eV, or by 0.3 for an early metal's d and 0.7 for a metal's p."}, "notes": ["Our DFT code projects the states on free atoms' orbitals, made orthogonal by Löwdin's method, and our own script averages over energy, so counts and shares are approximate.", "A shell's centre is the mean energy of the middle 80% of its filled states, over all its element's atoms, and its marks are the means around their 10% and 90% points. Its count includes its share of the bonds, so a formally empty shell has one too.", "Energies are from the Fermi level, and states are counted down to −12 eV, or −17 for Hf 5d, W 5d and B 2p. A shell may have gaps between its marks, so its centre is a mean and needn't be a level. Weight in a distant band can pull a mark far out, and the centre too.", "Densities of states are of both spins, and are converged to about 5%, except beside narrow peaks and in dips. Those at the Fermi level are averaged over about 0.1 eV, so beside a steep edge they take in its tail.", "The rest of the states lies in shells that aren't named, such as most elements' outer s, or in no orbital, as between the atoms. Most metals' empty p shells aren't projected on, so their neighbours' counts and shares take in part of that weight.", "These states are calculated without spin–orbit coupling, which would split Hf 5d and W 5d."], "values": {"filled_shells": {"Hf 5d": {"electrons_per_atom": 2.8, "centre_eV": -3.15, "lower_mark_eV": -6.2, "upper_mark_eV": -1.0}, "W 5d": {"electrons_per_atom": 4.6, "centre_eV": -3.79, "lower_mark_eV": -5.7, "upper_mark_eV": -1.6}, "Ru 4d": {"electrons_per_atom": 7.2, "centre_eV": -3.27, "lower_mark_eV": -5.8, "upper_mark_eV": -1.3}, "B 2p": {"electrons_per_atom": 2.5, "centre_eV": -4.55, "lower_mark_eV": -6.6, "upper_mark_eV": -1.6}}, "states_at_the_fermi_level_per_eV_per_atom": 0.18, "mean_states_per_eV_per_atom_in_ranges_from_the_fermi_level": {"−1.5 to 0 eV": 0.52, "−0.3 to 0 eV": 0.14, "0 to 0.3 eV": 0.27, "0 to 1.5 eV": 0.67}, "shares_at_the_fermi_level_percent": {"Ru 4d": 40, "Hf 5d": 23, "W 5d": 20, "B 2p": 4, "the rest": 13}, "states_at_the_fermi_level_per_eV_per_atom_of_its_element": {"Hf 5d": 0.2, "W 5d": 0.35, "Ru 4d": 0.14, "B 2p": 0.035}}, "structure": {"cell": {"a": 9.393, "c": 3.058}, "sites": [["Hf", "4g", 0.176, 0.676, 0], ["W", "2a", 0, 0, 0], ["Ru", "2c", 0, 0.5, 0.5], ["Ru", "8j", 0.0708, 0.216, 0.5], ["B", "4g", 0.3792, 0.8792, 0]], "relaxed_in": "r²SCAN", "starting_structure": "a calculated one from the Alexandria database"}, "ground_state": {"method": "r²SCAN", "program": "our DFT code", "energy_above_hull_meV_per_atom": 0, "magnetic_order": "none"}, "notes_on_the_results": {"notes": ["Within 1.5 eV of the Fermi level the density of states, per eV and atom and averaged over about 0.1 eV, is highest (1.18) at +1.30 eV. Within 1.5 eV of the Fermi level it is lowest (0.13) at −0.15 eV."]}, "run_times": {"this_property": ["Our DFT code, r²SCAN single point with density of states (20 atoms, 192 k-points, 1,029-point k-mesh for the density of states): 45 s on 16 vCPUs (Intel Xeon)."]}}